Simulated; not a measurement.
{"material": "amorphous SiO₂/largely crystalline HfO₂ with an oxide layer of 50% Gd and 50% Ta", "family": "dipole layers between amorphous silica and largely crystalline hafnia", "design": {"dopant": "Gd", "codopant": "Ta", "share": 50}, "added_cations_1e14_per_cm2": {"Gd": 3.63, "Ta": 3.63}, "method": "Learned potentials made this structure. NEP89 quenched the two films, and PET-MAD relaxed them, and then, with every mass set to 25 u, melted the middle of the stack at 5000 K, held it at 3200 K for 4.5 ps, cooled it to 1400 K in 9 ps and then to 100 K, and relaxed it. r²SCAN in VASP at 420 eV (PAW, Γ point, dipole correction) then relaxed it for up to 12 steps, towards 0.12 eV/Å. Atoms tagged 0 stayed where the potentials put them, and those tagged 2 moved as one body. A threshold shift is the vacuum step of a blank, which is the same stack with a layer of HfO₂, less this stack's. The learned potential is poor for open 4f shells, so it melted Y in place of Gd, and only the DFT relaxation tells the two apart. There Gd is trivalent, with its 4f electrons held in the core, so their levels are left out of the gap. Our DFT code has no PAW file of Eu, Gd or Yb with 4f in the core, so VASP calculated these cells. The undoped ones are our DFT code's.", "check_against_measurements": "This method missed its check: for six elements, differences between mean shifts were 0.32 V off, where 0.25 was allowed and predicting no change gives 0.44. That supports a large change's direction, and not its size. The other quantities are unchecked. Measured with Gd alone, in other stacks: about −0.35 V from a cap of unknown dose, though +0.11 V without the gate's silicon overlayer (Caraveo-Frescas et al., Applied Physics Letters, 2012).", "limits": "There is no silicon channel, gate metal or fixed charge, and the layer was put at the interface by hand. The potentials have no explicit long-range electrostatics. PET-MAD's energies favour large dipoles more than r²SCAN's do, so it probably exaggerates differences between layers. The slab's free faces can set its gap. The melt's height is fixed by an assumed volume for each oxide, which the added thickness mostly repeats.", "note": "This is one small glass. Its step scatters from glass to glass by 0.6 to 1.2 V, depending on the layer, so only the mean of many is a prediction. A state's shares are of its weight inside VASP's PAW spheres, and another division would give other shares.", "zero_of_the_shifts": "The blank only adds HfO₂ to HfO₂, which should shift nothing, yet its vacuum step lies 0.26 ± 0.05 V from that of the stack with no layer, for an unknown cause. So the zero of these shifts is unsure by about that much, and those from the blank were mostly more negative than the measured ones. This layer's mean shift is negative from the blank and positive from the stack with no layer, so the calculation doesn't show which way it moves a threshold.", "threshold_shift_of_all_cells_V": {"mean": -0.164, "standard_error": 0.07, "cells": 128, "mean_from_the_stack_with_no_layer": 0.1}, "r2SCAN": {"vacuum_step_hafnia_less_silica_eV": -1.154, "slab_gap_eV": 4.162, "highest_filled_state_shares": {"O": 0.94, "Si": 0.0, "Hf": 0.06, "Gd": 0.0, "Ta": 0.0}, "lowest_empty_state_shares": {"O": 0.15, "Si": 0.0, "Hf": 0.08, "Gd": 0.04, "Ta": 0.74}, "threshold_shift_V": -0.506, "largest_force_left_eV_per_angstrom": 0.108, "dopants": {"Gd": {"effective_coordination_number": 5.49, "oxygen_bond_angstrom": 2.311, "share_of_its_oxygens_on_Si": 0.25, "share_of_its_oxygens_on_Hf": 0.55}, "Ta": {"effective_coordination_number": 4.75, "oxygen_bond_angstrom": 1.931, "share_of_its_oxygens_on_Si": 0.06, "share_of_its_oxygens_on_Hf": 0.65}}, "Si_O_Si_bridges": 44, "oxygens_on_one_Si": 8, "O_O_bonds": 0}, "structure_from_the_learned_potentials": {"cell_angstrom": [10.5, 10.5, 30.0], "elements": "O O O O O O Si O O O O Si O Si O O O O O O Si Si O O O Si O O Si Si O O Si O O O Si Si O O O Si O Si O Si O O O O O Si Si Si O O Si Si O Si O Si O Si O O O Si O O O Si O Hf Hf O O Hf O Hf Hf O O Hf O O Hf O O O O O Hf Hf Hf O O O O O O Hf O Hf O O O Hf O Hf O Hf Hf Hf O O Hf O O O O O O Hf O O O O O O O O Hf O O O Hf Hf O O Hf Hf O O Gd O Gd O Ta O O O O Gd O Ta Gd O O Ta O O O Ta O O O O", "tags": "011100101001001010101011100101000010110010110100011001110010010011011101122211221122222221111111222122221222111221111121211112221121122121222111111111111111111111111111", "positions_angstrom": [[5.513, 0.102, 5.793], [9.772, 0.53, 10.019], [10.357, 6.36, 12.35], [6.011, 7.102, 10.715], [1.048, 9.253, 6.556], [4.401, 6.578, 8.681], [4.339, 3.318, 9.911], [0.268, 1.223, 5.752], [4.501, 1.854, 10.619], [9.171, 1.807, 7.738], [7.974, 6.078, 5.624], [5.842, 3.968, 12.312], [6.774, 4.021, 6.602], [9.333, 6.546, 8.365], [6.694, 2.726, 11.632], [2.059, 8.61, 8.87], [9.923, 8.934, 11.529], [5.366, 3.629, 8.684], [9.352, 6.782, 9.971], [2.837, 3.448, 9.243], [5.023, 7.752, 9.626], [8.251, 4.642, 6.402], [5.487, 3.454, 13.806], [8.085, 7.394, 12.304], [4.664, 4.303, 11.21], [6.03, 10.327, 8.807], [4.247, 4.987, 6.639], [6.53, 0.3, 10.259], [10.263, 1.562, 8.89], [2.393, 8.768, 10.426], [8.074, 7.434, 7.811], [4.642, 2.486, 6.385], [9.298, 1.867, 6.118], [9.106, 3.44, 5.68], [10.404, 0.961, 12.456], [2.879, 0.58, 6.292], [5.867, 1.326, 11.333], [1.425, 6.093, 11.856], [4.71, 0.629, 8.266], [7.489, 8.835, 5.697], [1.873, 1.504, 13.998], [4.408, 0.924, 6.676], [1.887, 7.528, 11.317], [0.898, 2.194, 12.952], [7.22, 0.104, 7.753], [6.391, 2.94, 15.097], [5.75, 8.758, 8.57], [9.016, 5.047, 7.792], [2.831, 7.26, 6.736], [1.687, 2.765, 11.637], [1.668, 10.105, 10.979], [1.318, 0.357, 6.672], [1.547, 7.996, 7.463], [1.525, 3.556, 10.238], [2.308, 5.56, 13.066], [1.343, 5.122, 10.574], [7.268, 7.373, 6.377], [4.265, 6.544, 7.059], [5.696, 0.493, 12.69], [5.257, 3.793, 7.071], [1.049, 0.831, 8.209], [6.525, 6.984, 12.242], [5.643, 7.14, 6.417], [7.098, 10.354, 6.142], [6.645, 5.371, 12.57], [4.009, 8.703, 10.491], [0.276, 7.023, 7.745], [0.077, 10.388, 11.272], [7.61, 6.482, 15.266], [0.219, 2.994, 9.486], [8.124, 0.929, 5.48], [9.44, 7.409, 11.458], [7.583, 9.805, 18.707], [0.373, 1.884, 24.09], [0.374, 7.139, 24.088], [5.626, 3.037, 24.511], [9.434, 8.044, 16.966], [5.507, 3.468, 18.36], [9.128, 8.289, 24.512], [9.125, 9.724, 22.984], [0.472, 0.614, 20.362], [9.151, 9.829, 20.831], [2.119, 8.286, 24.514], [7.373, 7.14, 24.093], [7.373, 0.635, 22.503], [3.873, 0.635, 22.501], [2.124, 4.473, 22.991], [5.624, 8.288, 24.52], [9.124, 5.846, 24.461], [6.349, 1.733, 19.077], [4.313, 9.64, 18.31], [3.048, 7.421, 19.561], [5.883, 9.756, 14.2], [3.549, 8.44, 16.693], [7.42, 0.533, 20.347], [9.107, 4.574, 20.82], [7.377, 3.361, 22.696], [3.874, 5.886, 22.506], [0.377, 5.878, 22.508], [0.204, 7.051, 18.891], [0.375, 3.352, 22.699], [3.873, 7.137, 24.092], [5.621, 0.597, 24.458], [2.123, 9.722, 22.983], [7.952, 3.188, 14.733], [0.374, 8.602, 22.69], [2.127, 5.844, 24.462], [5.625, 4.477, 22.987], [3.887, 4.579, 18.791], [3.99, 9.054, 20.155], [8.959, 7.116, 20.719], [5.623, 9.725, 22.988], [9.128, 4.475, 22.99], [7.164, 6.032, 20.337], [5.625, 4.659, 20.852], [9.113, 1.801, 20.162], [2.182, 3.323, 18.25], [5.714, 9.951, 20.875], [2.122, 3.034, 24.519], [2.217, 10.169, 16.663], [3.874, 3.36, 22.702], [8.714, 2.15, 17.415], [2.051, 4.961, 20.845], [3.91, 5.823, 20.384], [3.913, 2.236, 17.74], [9.123, 0.594, 24.456], [3.875, 8.608, 22.703], [0.373, 0.628, 22.504], [5.491, 7.221, 20.378], [9.411, 4.886, 16.62], [7.373, 5.887, 22.508], [1.503, 7.803, 16.73], [9.09, 8.417, 19.214], [9.124, 3.036, 24.516], [5.622, 5.846, 24.461], [1.302, 2.426, 16.746], [7.374, 1.891, 24.086], [0.181, 5.762, 20.447], [7.373, 8.608, 22.702], [2.122, 0.592, 24.455], [3.873, 1.887, 24.087], [8.98, 3.373, 18.863], [2.152, 9.895, 20.791], [0.057, 9.961, 18.64], [9.102, 5.114, 14.334], [0.251, 4.497, 18.743], [9.881, 2.126, 15.652], [1.948, 5.179, 17.036], [2.461, 5.443, 15.0], [5.51, 7.747, 16.938], [10.109, 10.467, 15.588], [3.218, 3.816, 15.181], [3.582, 6.856, 15.381], [3.143, 1.597, 15.647], [4.341, 9.797, 15.391], [7.341, 7.647, 16.617], [6.06, 0.225, 17.39], [7.663, 7.07, 18.5], [1.426, 2.127, 19.65], [0.276, 6.06, 17.139], [5.948, 1.361, 15.377], [5.977, 3.686, 16.482], [0.538, 6.011, 15.106], [0.478, 9.48, 16.837], [7.281, 4.461, 18.897], [10.48, 3.321, 13.711], [5.796, 7.999, 13.257], [7.193, 9.404, 15.734]]}, "structure_after_r2SCAN": {"cell_angstrom": [10.5, 10.5, 30.0], "elements": "O O O O O O Si O O O O Si O Si O O O O O O Si Si O O O Si O O Si Si O O Si O O O Si Si O O O Si O Si O Si O O O O O Si Si Si O O Si Si O Si O Si O Si O O O Si O O O Si O Hf Hf O O Hf O Hf Hf O O Hf O O Hf O O O O O Hf Hf Hf O O O O O O Hf O Hf O O O Hf O Hf O Hf Hf Hf O O Hf O O O O O O Hf O O O O O O O O Hf O O O Hf Hf O O Hf Hf O O Gd O Gd O Ta O O O O Gd O Ta Gd O O Ta O O O Ta O O O O", "tags": "011100101001001010101011100101000010110010110100011001110010010011011101122211221122222221111111222122221222111221111121211112221121122121222111111111111111111111111111", "positions_angstrom": [[5.513, 0.102, 5.793], [9.751, 0.469, 9.952], [10.358, 6.342, 12.336], [6.018, 7.067, 10.694], [1.048, 9.253, 6.556], [4.401, 6.578, 8.681], [4.333, 3.299, 9.898], [0.268, 1.223, 5.752], [4.479, 1.828, 10.594], [9.171, 1.807, 7.738], [7.974, 6.078, 5.624], [5.772, 3.912, 12.323], [6.774, 4.021, 6.602], [9.333, 6.546, 8.365], [6.654, 2.691, 11.641], [2.059, 8.61, 8.87], [9.854, 8.9, 11.518], [5.366, 3.629, 8.684], [9.331, 6.749, 9.97], [2.837, 3.448, 9.243], [5.027, 7.748, 9.626], [8.251, 4.642, 6.402], [5.379, 3.369, 13.792], [8.063, 7.283, 12.325], [4.619, 4.272, 11.207], [6.03, 10.327, 8.807], [4.247, 4.987, 6.639], [6.534, 0.296, 10.255], [10.263, 1.562, 8.89], [2.392, 8.754, 10.429], [8.074, 7.434, 7.811], [4.642, 2.486, 6.385], [9.298, 1.867, 6.118], [9.106, 3.44, 5.68], [10.294, 0.954, 12.365], [2.879, 0.58, 6.292], [5.832, 1.293, 11.329], [1.418, 6.077, 11.852], [4.71, 0.629, 8.266], [7.489, 8.835, 5.697], [1.674, 1.407, 13.98], [4.408, 0.924, 6.676], [1.905, 7.502, 11.309], [0.803, 2.16, 12.886], [7.22, 0.104, 7.753], [6.273, 2.789, 15.068], [5.75, 8.758, 8.57], [9.016, 5.047, 7.792], [2.831, 7.26, 6.736], [1.682, 2.717, 11.624], [1.624, 10.064, 10.994], [1.318, 0.357, 6.672], [1.547, 7.996, 7.463], [1.527, 3.536, 10.238], [2.296, 5.533, 13.059], [1.334, 5.096, 10.58], [7.268, 7.373, 6.377], [4.265, 6.544, 7.059], [5.612, 0.428, 12.653], [5.257, 3.793, 7.071], [1.049, 0.831, 8.209], [6.487, 6.923, 12.235], [5.643, 7.14, 6.417], [7.098, 10.354, 6.142], [6.581, 5.311, 12.584], [4.012, 8.706, 10.489], [0.276, 7.023, 7.745], [0.022, 10.341, 11.231], [7.358, 6.335, 15.233], [0.206, 2.984, 9.501], [8.124, 0.929, 5.48], [9.41, 7.363, 11.462], [7.428, 9.593, 18.636], [0.187, 1.685, 23.981], [0.188, 6.94, 23.979], [5.44, 2.838, 24.402], [9.26, 7.891, 16.9], [5.363, 3.272, 18.359], [8.941, 8.09, 24.404], [8.938, 9.525, 22.875], [0.278, 0.413, 20.275], [8.974, 9.612, 20.748], [1.932, 8.088, 24.405], [7.187, 6.942, 23.984], [7.187, 0.436, 22.394], [3.686, 0.436, 22.392], [1.937, 4.274, 22.882], [5.438, 8.089, 24.412], [8.938, 5.648, 24.352], [6.21, 1.533, 19.03], [4.01, 9.52, 18.298], [2.914, 7.223, 19.448], [5.768, 9.692, 14.167], [3.381, 8.307, 16.672], [7.245, 0.308, 20.266], [8.945, 4.364, 20.74], [7.191, 3.162, 22.588], [3.687, 5.687, 22.397], [0.19, 5.679, 22.4], [0.045, 6.87, 18.83], [0.189, 3.153, 22.59], [3.687, 6.938, 23.984], [5.434, 0.398, 24.349], [1.936, 9.523, 22.874], [7.827, 3.044, 14.673], [0.187, 8.403, 22.581], [1.94, 5.646, 24.354], [5.439, 4.279, 22.878], [3.732, 4.386, 18.712], [3.775, 8.868, 20.112], [8.796, 6.9, 20.636], [5.437, 9.526, 22.88], [8.941, 4.276, 22.881], [7.007, 5.819, 20.244], [5.446, 4.427, 20.738], [8.937, 1.568, 20.09], [2.048, 3.126, 18.21], [5.526, 9.74, 20.773], [1.935, 2.835, 24.41], [2.053, 9.984, 16.548], [3.688, 3.161, 22.593], [8.644, 1.997, 17.334], [1.879, 4.769, 20.742], [3.747, 5.623, 20.291], [3.776, 2.039, 17.726], [8.936, 0.395, 24.348], [3.688, 8.41, 22.595], [0.187, 0.429, 22.396], [5.343, 6.977, 20.302], [9.248, 4.764, 16.514], [7.186, 5.688, 22.4], [1.354, 7.624, 16.69], [8.932, 8.217, 19.15], [8.938, 2.838, 24.407], [5.436, 5.648, 24.352], [1.203, 2.261, 16.693], [7.188, 1.692, 23.977], [0.007, 5.556, 20.357], [7.186, 8.41, 22.593], [1.936, 0.393, 24.346], [3.686, 1.688, 23.978], [8.833, 3.15, 18.831], [1.946, 9.684, 20.72], [-0.102, 9.767, 18.573], [8.944, 5.019, 14.256], [0.077, 4.304, 18.663], [9.796, 1.962, 15.533], [1.81, 4.969, 16.991], [2.375, 5.31, 14.991], [5.391, 7.816, 16.992], [9.962, 10.268, 15.477], [3.098, 3.661, 15.1], [3.533, 6.682, 15.448], [3.051, 1.426, 15.58], [4.235, 9.645, 15.372], [7.203, 7.53, 16.57], [5.824, -0.011, 17.346], [7.514, 6.873, 18.439], [1.226, 1.921, 19.562], [0.144, 5.871, 17.078], [5.817, 1.204, 15.289], [5.845, 3.467, 16.48], [0.44, 5.874, 15.058], [0.308, 9.296, 16.756], [7.148, 4.242, 18.833], [10.383, 3.296, 13.611], [5.73, 7.942, 13.216], [7.079, 9.272, 15.633]]}, "run_times": ["melt and quench of 2 cells with the learned potential PET-MAD, 64 runs (168 atoms): 2,312 to 5,656 s each on 4 vCPUs (AMD EPYC, Intel Xeon).", "r²SCAN relaxation in VASP, 128 runs (168 atoms): 1,260 to 5,704 s each on 16 vCPUs (AMD EPYC, Intel Xeon).", "HSE06 single point in VASP, 4 runs (168 atoms): 2,047 to 4,325 s each on 16 vCPUs (AMD EPYC)."]}